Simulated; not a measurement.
{"formula": "SiTe", "space_group": "Cm", "property": "dielectric response", "method": {"name": "r²SCAN perturbation theory for the field, and r²SCAN+rVV10 finite displacements for the vibrations, at 0 K", "program": "dft", "known_error": "In our tests against measurements, in r²SCAN, electronic permittivities of main-group and closed-shell compounds were typically 4% too high (65 crystals), and static ones under 20 were 4% off (85, mostly measured at room temperature)."}, "notes": ["In our tests on crystals that have gaps under 1.5 eV and no Pb or Bi, the electronic permittivity was up to 40% off.", "The indices and the reflectance, at normal incidence, hold well below the gap and above the vibrations, and the polarisability is by Clausius and Mossotti's relation. A single permittivity is a mean over directions, and the single index and the reflectance follow from the mean electronic permittivity. The principal indices are listed lowest first, and the birefringence is their spread.", "Tensors have x along a and y in the plane of a and b, and a Born tensor is that of the atom at its site's listed position, with a row for each direction of the field. An element's sites are numbered in the structure's order.", "The listed frequencies are harmonic, at Γ and transverse, with each degenerate set given once. Stability away from Γ wasn't calculated.", "The static permittivity is for a cell that keeps its shape, so it leaves out any part from a piezoelectric strain.", "The values leave out spin–orbit coupling.", "The remaining notes are on the crystal's structure and ground state.", "Without spin–orbit coupling, a narrow gap in r²SCAN+rVV10 of a compound of Sb, Te, Hg or Tl can be too wide as well as too narrow."], "caution": "Some of these results are doubtful; see the notes after them.", "values": {"static_permittivity": 12.5, "electronic_permittivity": 10.3, "ionic_permittivity": 2.15, "refractive_index": 3.21, "principal_refractive_indices": [2.733, 3.321, 3.529], "birefringence": 0.796, "reflectance_below_the_gap": 0.276, "electronic_polarisability_Å3_per_formula_unit": 11.1, "static_permittivity_tensor": [[14.3, 0, -1.1], [0, 7.59, 0], [-1.1, 0, 15.5]], "electronic_permittivity_tensor": [[11.8, 0, -0.7], [0, 7.47, 0], [-0.7, 0, 11.7]], "born_charges_e": [{"site": "Si1", "mean": 1.29, "tensor": [[1.48, 0, 1.42], [0, 0.71, 0], [0.91, 0, 1.67]]}, {"site": "Si2", "mean": 1.17, "tensor": [[2.3, 0, -0.41], [0, 0.6, 0], [0.12, 0, 0.6]]}, {"site": "Te", "mean": -1.23, "tensor": [[-1.89, 0.03, -0.51], [-0.08, -0.66, -0.09], [-0.52, -0.25, -1.14]]}], "infrared_active_frequencies_cm-1": [43, 80, 106, 153, 263, 313, 362, 430, 488], "permittivity_that_each_adds": [0.0, 1.25, 0.0, 0.04, 0.76, 0.0, 0.04, 0.02, 0.05], "other_optical_frequencies_cm-1": [], "highest_polar_longitudinal_frequency_cm-1": 491}, "structure": {"cell": {"a": 4.872, "b": 13.994, "c": 4.088, "beta": 118.09}, "sites": [["Si", "2a", 0, 0, 0], ["Si", "2a", 0.2804, 0, 0.6528], ["Te", "4b", 0.1362, 0.3577, 0.7643]], "relaxed_in": "r²SCAN+rVV10", "starting_structure": "a calculated one from the Alexandria database"}, "ground_state": {"method": "r²SCAN+rVV10", "program": "dft", "energy_above_hull_meV_per_atom": 113, "magnetic_order": "none"}, "notes_on_the_results": {"notes": ["Light that passes straight through the layers has indices of 3.321 and 3.529, which differ by 0.208. The least direct gap is only 0.91 eV in r²SCAN+rVV10, whose gaps are usually too narrow, so the electronic permittivity and the figures that grow with it may be too large. In our tests r²SCAN's ε∞ was 7% above measurement in GaAs, but 29% in Cu₂O, whose band edge has d states.", "For a field straight across the layers the static permittivity is 7.59. Of the 2.15 that the ions add to the mean permittivity, 1.25 comes from the vibration at 80 cm⁻¹ (kinetic energy 75% Si and 25% Te) and 0.76 from that at 263 cm⁻¹ (82% Si and 18% Te). The polar vibrations' mean frequency, weighted by what each adds and taken over inverse squares, is 101 cm⁻¹.", "The lowest optical vibration's kinetic energy is 100% Te, and the highest one's 100% Si.", "The stiffness against its softest strain is too small, or too uncertain, to tell whether the structure is mechanically stable.", "The remaining notes are on the crystal's structure and ground state.", "Another structure of this formula, one from Alexandria in space group Cmc2_1, lies 55 meV per atom below the crystal."]}, "run_times": {"this_property": ["r²SCAN+rVV10 finite-difference Γ-point phonons with their ground state (4 atoms, 189 k-points): 62 s on 16 vCPUs (Intel Xeon).", "r²SCAN DFPT permittivity and Born charges with their ground state (4 atoms, 189 k-points, 750-point k-mesh for the density and further k-points of its own for the field's response): 90 s on 16 vCPUs (Intel Xeon).", "Together these used 41 vCPU-minutes."]}}